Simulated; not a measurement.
{"material": "amorphous Ge₃₄As₁₀Se₃₀Te₂₆", "nominal_atomic_percent": {"As": 10.0, "Ge": 34.0, "Se": 30.0, "Te": 26.0}, "how_its_cells_were_made": "A learned potential (a NEP) cooled 6 melts of about 100 atoms (starting temperature 1200 K) at 0.7 K/ps, under 0.3 GPa, and another, PET-MAD, annealed them. VASP, in r²SCAN+rVV10 without spin, then relaxed each glass's atoms and volume at 0 K. The melts were cooled under a load, which was chosen to bring six trial glasses near their measured densities. So fast a quench leaves more disorder than a real glass has, and the composition may really crystallise or unmix.", "cell": "Number 2 of 6. One cell's values scatter about the glass's.", "atoms_in_the_cell": {"As": 10, "Ge": 34, "Se": 30, "Te": 26}, "structure": {"method": "A learned potential's quench, last relaxed in r²SCAN+rVV10 by our DFT code.", "cubic_cell_side_angstrom": 14.589, "positions_angstrom": {"As": [[14.43, 2.13, 3.4], [0.27, 4.39, 2.46], [13.52, 9.09, 8.23], [3.81, 5.49, 5.31], [11.26, 5.34, 0.01], [2.38, 14.58, 3.51], [4.48, 13.06, 6.0], [2.08, 3.11, 9.37], [10.49, 12.04, 9.17], [8.74, 10.03, 4.55]], "Ge": [[0.33, 8.15, 11.32], [0.68, 12.8, 3.08], [12.39, 11.62, 5.54], [8.99, 12.71, 12.54], [4.48, 13.87, 2.42], [1.23, 6.41, 9.49], [6.11, 13.31, 4.16], [8.33, 11.02, 9.92], [13.45, 5.54, 13.48], [14.51, 2.14, 12.17], [0.07, 13.29, 7.14], [0.04, 11.23, 13.63], [0.65, 6.68, 6.31], [4.28, 4.19, 9.28], [8.14, 4.22, 5.45], [10.49, 4.19, 8.44], [13.11, 5.88, 3.39], [5.54, 5.99, 2.41], [12.88, 13.28, 2.34], [2.96, 1.01, 8.29], [5.3, 5.69, 12.38], [6.94, 2.37, 2.76], [10.62, 1.6, 5.31], [10.56, 5.67, 10.96], [7.9, 7.14, 14.51], [6.26, 12.52, 9.45], [7.74, 10.58, 6.71], [11.56, 4.88, 5.06], [0.86, 13.68, 10.62], [3.74, 12.2, 0.77], [12.04, 12.56, 0.1], [5.23, 11.99, 12.6], [7.03, 4.08, 11.55], [8.59, 7.63, 3.56]], "Se": [[3.19, 13.79, 9.72], [7.58, 0.62, 4.31], [8.28, 5.45, 10.05], [14.03, 3.66, 0.29], [0.09, 11.96, 9.02], [13.52, 6.58, 8.03], [9.74, 13.18, 0.17], [10.24, 13.81, 10.82], [5.34, 10.65, 14.56], [8.42, 8.89, 1.36], [2.27, 7.87, 7.48], [12.63, 10.22, 14.46], [0.14, 7.51, 13.65], [5.41, 11.15, 7.24], [1.24, 0.64, 6.64], [10.02, 3.61, 3.72], [12.45, 13.82, 6.46], [14.39, 7.71, 4.34], [4.34, 6.36, 10.28], [11.4, 11.75, 3.44], [8.81, 10.4, 12.21], [6.17, 7.39, 4.2], [5.03, 10.7, 10.69], [10.03, 6.97, 13.27], [14.16, 1.06, 9.94], [7.36, 5.14, 1.08], [6.83, 13.75, 12.37], [5.8, 2.59, 10.19], [6.35, 7.78, 12.83], [11.88, 7.04, 1.75]], "Te": [[8.96, 12.89, 7.18], [12.67, 3.08, 6.58], [1.52, 4.25, 5.87], [5.5, 4.42, 7.0], [12.54, 9.15, 10.65], [12.13, 1.19, 2.51], [3.17, 13.51, 13.21], [2.59, 2.48, 11.84], [1.41, 1.22, 1.44], [5.13, 0.88, 6.8], [13.75, 4.57, 11.1], [11.34, 9.65, 6.84], [8.79, 2.39, 7.41], [8.43, 2.61, 13.13], [3.33, 5.04, 13.99], [0.47, 11.29, 5.33], [1.8, 10.24, 12.01], [13.64, 13.52, 12.86], [9.82, 6.19, 6.55], [4.41, 3.76, 3.35], [3.67, 7.18, 1.12], [7.04, 11.24, 2.97], [5.4, 1.19, 0.94], [7.97, 8.79, 8.58], [1.52, 10.88, 1.43], [10.9, 3.19, 11.97]]}}, "density": {"method": "The volume that VASP's r²SCAN+rVV10 gave after the learned potential's quench.", "known_error": "It was about 4% under the measured density in 32 chalcogenide glasses and films.", "g_per_cm3": 4.76}, "thermal_conductivity": {"method": "Calculated by the harmonic theory of Allen and Feldman, in r²SCAN+rVV10 without spin, by our plane-wave PAW DFT code. That relaxed the cell's atoms again at its volume, to 0.003 eV/Å, and found its force constants by perturbation theory, at 300 eV and Γ. They were interpolated to 4×4×4 wavevectors, with the long-ranged forces of the Born charges. A mode's diffusivity sums its couplings to the others by the heat flux, and we gave that sum's delta function a Gaussian's standard deviation of 0.37 meV, which is four spacings of the lower half of the modes. The modes have Bose–Einstein statistics, and the structure is frozen at every temperature. Anharmonicity, the long free paths of sound waves, any electrons' heat and a film's interfaces are left out.", "known_error": "It usually reads low, and it failed its check on changes. For about 35 chalcogenide glasses and films at room temperature, it gave a median of about 0.75 of the measured value, and 0.6 to 1.15 for eight in ten. Most bulk selenides read about 0.7, as did Ge₂Sb₂Te₅, the best-measured film, while one laboratory's films and two Te-rich glasses mostly read high. It followed the changes among bulk Ge–Ga–Se glasses, but among like tellurides it did worse than assuming none. Other temperatures are unchecked, and many such glasses soften or crystallise below 600 K.", "at_300_k_w_per_m_k": 0.143, "along_x_y_and_z_at_300_k_w_per_m_k": [0.136, 0.107, 0.186], "by_temperature_w_per_m_k": {"100 K": 0.131, "150 K": 0.138, "200 K": 0.141, "250 K": 0.143, "300 K": 0.143, "400 K": 0.144, "500 K": 0.145, "600 K": 0.145}}, "dielectric_response": {"method": "Perturbation theory in r²SCAN+rVV10 by our DFT code, on one shifted k-point, with the ions' part from the harmonic modes at Γ. One soft mode can dominate that part in a cell.", "known_error": "These weren't checked against measurements, and defect levels in a quenched cell's gap can inflate them. In 99 chalcogenide cells the electronic constant was a median 6% above that of a method in VASP, and the static one 9%. In this cell, the program warned that the k-points may be too few for this response.", "electronic_dielectric_constant": 10.8, "static_dielectric_constant": 18.9, "mean_born_charges_e": {"As": 0.75, "Ge": 2.04, "Se": -1.76, "Te": -0.92}}, "run_times": ["r²SCAN+rVV10 relaxation, perturbation theory with a field and Allen–Feldman sums in our DFT code (100 atoms): 892 s on 16 vCPUs (AMD EPYC)."]}